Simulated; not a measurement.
{"formula": "Ag2CdSiTeS3", "space_group": "Cm", "property": "orbital make-up of the electronic states", "method": {"name": "r²SCAN, with Löwdin's projections of the states", "program": "our DFT code", "known_error": "In our tests on 61 crystals, our DFT code and VASP agreed within 0.05 eV on a centre and 1 point on a share nine times in ten, but another choice of orbitals often changes a share by 10 to 60% of itself, and typically moves a centre by 0.1 eV, or by 0.3 for an early metal's d and 0.7 for a metal's p."}, "notes": ["Our DFT code projects the states on free atoms' orbitals, made orthogonal by Löwdin's method, and our own script averages over energy, so counts and shares are approximate.", "A shell's centre is the mean energy of the middle 80% of its filled states, over all its element's atoms, and its marks are the means around their 10% and 90% points. Its count includes its share of the bonds, so a formally empty shell has one too.", "In our tests against measurement (in arXiv:1505.05245 and arXiv:2007.11150), r²SCAN put the d states of Zn and Cd 1.6 to 3.2 eV too high.", "Energies are from the valence-band top, and states are counted down to −12 eV, or −17 for Cd 4d, Si 3p, Te 5s, Te 5p and S 3p. A shell may have gaps between its marks, so its centre is a mean and needn't be a level. Weight in a distant band can pull a mark far out, and the centre too.", "The shares of the highest filled and the lowest empty state are means over any states that are degenerate with them. Those within 0.3 eV can differ, since a flatter band nearby can outweigh that state.", "These states are calculated without spin–orbit coupling, which would split Te 5p.", "The remaining notes are on the crystal's structure and ground state.", "r²SCAN puts Cu's and Ag's filled d levels too high, so such a compound's gap is typically 0.6 to 1.1 eV too narrow, and can close."], "caution": "Some of these results are doubtful; see the notes after them.", "values": {"filled_shells": {"Ag 4d": {"electrons_per_atom": 9.9, "centre_eV": -3.59, "lower_mark_eV": -4.8, "upper_mark_eV": -1.9}, "Cd 4d": {"electrons_per_atom": 10.0, "centre_eV": -8.83, "lower_mark_eV": -9.0, "upper_mark_eV": -8.5}, "Si 3p": {"electrons_per_atom": 2.2, "centre_eV": null, "lower_mark_eV": null, "upper_mark_eV": -2.7}, "Te 5s": {"electrons_per_atom": 1.8, "centre_eV": -11.16, "lower_mark_eV": -11.5, "upper_mark_eV": -6.2}, "Te 5p": {"electrons_per_atom": 4.7, "centre_eV": -2.46, "lower_mark_eV": -5.2, "upper_mark_eV": -0.5}, "S 3p": {"electrons_per_atom": 4.9, "centre_eV": -3.59, "lower_mark_eV": -6.4, "upper_mark_eV": -1.1}}, "shares_within_0.3_eV_of_the_valence_band_top_percent": {"Te 5p": 45, "S 3p": 33, "Ag 4d": 18, "Si 3p": 1, "the rest": 3}, "shares_within_0.3_eV_of_the_conduction_band_bottom_percent": {"Te 5p": 7, "S 3p": 6, "Te 5s": 5, "Ag 4d": 2, "Si 3p": 1, "the rest": 79}, "shares_of_the_highest_filled_state_percent": {"Te 5p": 47, "S 3p": 34, "Ag 4d": 17, "the rest": 2}, "shares_of_the_lowest_empty_state_percent": {"Te 5s": 6, "Te 5p": 6, "Ag 4d": 2, "S 3p": 1, "Si 3p": 1, "the rest": 85}}, "structure": {"cell": {"a": 8.236, "b": 7.94, "c": 7.135, "beta": 123.92}, "sites": [["Ag", "4b", 0, 0.2085, 0], ["Cd", "2a", 0.4714, 0, 0.4702], ["Si", "2a", 0.9532, 0, 0.4617], ["Te", "2a", 0.3198, 0, 0.7367], ["S", "2a", 0.8454, 0, 0.6725], ["S", "4b", 0.3625, 0.2832, 0.2453]], "relaxed_in": "r²SCAN", "starting_structure": "a calculated one from the Open Quantum Materials Database"}, "ground_state": {"method": "r²SCAN", "program": "our DFT code", "energy_above_hull_meV_per_atom": 72, "magnetic_order": "none"}, "notes_on_the_results": {"notes": ["Part of Si 3p lies far down, among the s bands, which pull its lower mark down to −13.6 eV, and can pull its centre too, which comes out at −7.06 eV, so neither is given as a value.", "The rest of the states lies in shells that aren't named, such as most elements' outer s, or in no orbital, as between the atoms. At the conduction-band bottom it is so large that the named shells are a poor description. Most metals' empty p shells aren't projected on, so their neighbours' counts and shares take in part of that weight."]}, "run_times": {"this_property": ["Our DFT code, r²SCAN single point with density of states (8 atoms, 6×6×6 k-mesh, 11×11×11 k-mesh for the density of states): 38 s on 16 vCPUs (AMD EPYC)."]}}